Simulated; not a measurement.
{"formula": "MnO", "space_group": "Fm-3m", "property": "relaxed structure and ground state", "method": {"name": "vdW-DF2", "program": "VASP 6.6.1", "in_general": "The crystal is relaxed with density functional theory in VASP, a plane-wave PAW code, using vdW-DF2, a nonlocal van der Waals functional, with spin. DFT starts from a learned potential's guess (PET-MAD or PET-OMat) where that lies near the starting structure, and from the starting structure too where the guess goes far. A few collinear magnetic orders are tried wherever a moment survives, and the relaxation keeps the starting symmetry unless such an order lowers it. All this is at 0 K, for perfectly ordered crystals, without zero-point energy, spin–orbit coupling or a Hubbard U. VASP gives the energies, forces and stresses, and our own optimiser moves the atoms and the cell, with the stress corrected for the finite cutoff.", "caveats": ["This functional's exchange is a GGA's, which makes a magnetic insulator's gap far too narrow, or closes it. In our test rev-vdW-DF2 gave NiCl₂ 1.0 eV, where HSE06 gave 4.2."]}, "notes": ["This functional's exchange is a GGA's, which makes a magnetic insulator's gap far too narrow, or closes it. In our test rev-vdW-DF2 gave NiCl₂ 1.0 eV, where HSE06 gave 4.2."], "structure": {"cell": {"a": 4.521}, "sites": [["Mn", "4a", 0, 0, 0], ["O", "4b", 0.5, 0.5, 0.5]], "relaxed_in": "vdW-DF2", "starting_structure": "a measured one from the Crystallography Open Database", "before_relaxation": {"space_group": "Fm-3m", "cell": {"a": 4.446}, "sites": [["Mn", "4a", 0, 0, 0], ["O", "4b", 0.5, 0.5, 0.5]]}}, "values": {"volume_Å3_per_atom": 11.55, "density_g_per_cm3": 5.1, "formation_energy_eV_per_atom": -1.585, "band_gap_eV": 1.01, "least_direct_gap_eV": 1.43, "magnetic_order": "antiferromagnetic", "net_spin_moment_μB_per_formula_unit": 0.0, "largest_atomic_spin_moment_μB": 4.1}, "measured": ["Measured at an unlisted temperature: a = 4.446 Å (Zhang, Physics and Chemistry of Minerals, 1999; COD 9006658). The relaxed volume is 5.2% larger."], "notes_on_the_results": {"notes": ["Relaxed MnO: space group Fm-3m, 2 atoms in the primitive cell, 11.55 Å³ per atom, 5.10 g/cm³", "Neighbours: Mn has 6 O at 2.26 Å [MnO₆ octahedron]. O has 6 Mn at 2.26 Å. The shortest Mn–Mn distance is 3.20 Å.", "Formation energy: −1.585 eV per atom, from antiferromagnetic γ-Mn (space group I4/mmm, not its usual form) and O₂ molecules.", "Magnetism: antiferromagnetic, with no net moment. Spins are opposed in half of the Mn–Mn pairs at 3.20 Å and in all at 4.52 Å. The spins form alternating (111) layers, 2.6 Å apart. The pairs that O bridges at over 140° are Mn–O–Mn at 4.52 Å (180°), all opposed. The moments within atomic spheres, whose radii are about 0.4 of each atom's shortest bond and so grow with it, are Mn ±4.10 μB.", "This is the lowest state found from five collinear starts. On the structure relaxed from parallel spins, rougher runs with fewer k-points give the states these energies in meV per Mn, by the share of Mn–Mn pairs that are opposed: this order (half at 3.22 Å and all at 4.55 Å), −154; 2/3 at 3.22 Å and 1/3 at 4.55 Å, −115; 1/4 at 3.22 Å and half at 4.55 Å, −78; 2/3 at 3.22 Å and none at 4.55 Å, −74; parallel, 0. With each relaxed and with the full k-points, this state lies 167 meV per Mn below parallel spins. In the list, the states at −74 and 0 are metals.", "This order strains the crystal by up to 2.3%, which is averaged out in the structure above.", "Band gap (vdW-DF2): 1.01 eV, indirect. The least direct gap is 1.43 eV. That is in the zone of the magnetic cell, which is twice as large as the crystal's primitive cell and folds its bands."]}, "run_times": {"this_calculation": ["VASP, vdW-DF2 single point, 8 runs (spin-polarised): from 13 s (2 atoms, 8×8×8 k-mesh, light settings) to 84 s (8 atoms, 128 k-points, light settings) on 16 vCPUs (AMD EPYC), summing to 4.7 min.", "The learned potential PET-OMat, finite-difference Hessian to precondition DFT's relaxation, 3 runs: from 7 s (2 atoms) to 9 s (4 atoms) on 4 vCPUs (AMD EPYC), summing to 25 s.", "VASP, vdW-DF2 relaxation, 3 runs (spin-polarised): from 69 s (2 atoms, 12×12×12 k-mesh, 4 steps) to 99 s (4 atoms, 196 k-points, 4 steps) on 16 vCPUs, summing to 4.1 min.", "VASP, vdW-DF2 single point with band energies (4 atoms, 500 k-points, bands at 199 k-points, spin-polarised): 78 s on 16 vCPUs (AMD EPYC).", "Together these used 2.7 vCPU-hours."]}}